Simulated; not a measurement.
{"formula": "CdSe", "space_group": "P6_3mc", "property": "point defect", "of": {"defect": "Br on Se's site"}, "method": {"name": "HSE06 supercell at one k-point, with the atoms relaxed from where r²SCAN+rVV10 left them after a search in PBEsol, and corrected for its size, with r²SCAN+rVV10's changes of energy in a larger supercell of 96 atoms", "program": "VASP 6.6.1, with our DFT code for the band gap and the permittivities, and pydefect 0.10.1 for the correction", "known_error": "Twenty donors' levels were 0.13 eV from measured ones on average, but the eight deeper than 0.1 eV were 0.3 off and the worst 1.2; those tests had no larger supercell and no relaxation in the hybrid."}, "notes": ["Charges from +1 to −1 were calculated, in a supercell of 48 atoms whose images lie 11.1 Å apart. There, at one mean-value k-point, away from Γ, VASP relaxed eight defect structures with PBEsol, and then, with r²SCAN+rVV10, the best at each charge that the defect held. A relaxation stops, often at its first step in the second functional, once it is predicted to gain under 4 meV more in the first or 8 meV in the second, and that gain is counted. One that runs out of steps may have up to 50 meV left. The size correction (after Kumagai and Oba) uses a static permittivity of 9.4 to 9.9 by axis.", "A DX centre isn't ruled out, since the search has missed that deep state of charge −1 in other such donors. Only the nearest neighbours are listed, so longer bonds may be left out.", "A shallow level's depth isn't the hybrid's own, since the model takes its mass and permittivity from the study in r²SCAN."], "caution": "Some of these results are doubtful; see the notes after them.", "structure": {"cell": {"a": 4.317, "c": 7.042}, "sites": [["Cd", "2b", "1/3", "2/3", 0], ["Se", "2b", "1/3", "2/3", 0.3757]], "relaxed_in": "r²SCAN+rVV10", "starting_structure": "a measured one from the Crystallography Open Database"}, "values": {"host_band_gap_eV": 1.58, "stable_charges": [1, 0], "transition_levels": [{"charges": "+1/0", "above_valence_band_eV": 1.57, "below_conduction_band_eV": 0.02, "kind": "shallow donor"}]}, "ground_state": {"method": "r²SCAN+rVV10", "program": "our DFT code", "energy_above_hull_meV_per_atom": 0, "magnetic_order": "none"}, "notes_on_the_results": {"notes": ["VASP then relaxed the perfect cell and two of the defect's structures in HSE06, on the same lattice but without dispersion forces. The perfect cell's atoms hardly moved. The valence-band top is the perfect cell's highest level, moved by r²SCAN's step from its k-point to the true top, and the gap of 1.6 eV is HSE06's by our DFT code.", "With r²SCAN+rVV10, VASP also relaxed the states that are stable or nearly so in a larger supercell, of 96 atoms whose images lie 14.1 Å apart, and corrected them likewise. That changed their energies by 0.00 eV at +1. HSE06 wasn't run in that cell, and its energies at those charges are given the same changes.", "As the Fermi level rises through the gap, the defect's charge goes from +1 to 0. (+1/0) is shallow: no deeper state of its electron was found, and a hydrogen-like model with a calculated band mass of 0.11 free-electron masses binds it by roughly 0.017 eV. No negative state was found to be stable in the gap.", "Counting from the valence-band top, the study from r²SCAN+rVV10's energies, in the same gap, has (+1/0) shallow, about 0.017 eV from the conduction-band bottom by a hydrogen-like model.", "At a charge of +1, it has 4 Cd at 2.85 to 2.89 Å, where Se had 4 Cd at 2.64 Å.", "In HSE06 some of the charge is in a band at a charge of 0, so that state is left out.", "The defect's own relaxation in HSE06 gained 0.00 eV at +1.", "These further numbers aren't settled. A state at a charge of 0 isn't counted, since some of the charge is in a band. If it is counted, then by HSE06's own states, at +1 and 0, (+1/0) lies 0.80 eV inside the conduction band. The energy of so spread an electron depends on the cell. At its one k-point, the perfect crystal's lowest empty level lies 1.11 eV above the conduction-band bottom, and the electron gains up to 0.10 eV by exchange with itself.", "The remaining notes are on the crystal's structure and ground state.", "At its size, the gap in r²SCAN+rVV10 is typically 20 to 40% too narrow, by our tests, and can be under half the real one."]}, "run_times": {"this_property": ["Our DFT code, r²SCAN single point, 2 runs (4 atoms): 6 s (108 k-points) and 7 s (486 k-points) on 4 vCPUs (AMD EPYC).", "Our DFT code, r²SCAN single point with band energies, 3 runs (4 atoms): from 5 s (108 k-points, bands at 3 k-points) to 8 s (108 k-points, bands at 64 k-points) on 4 vCPUs (AMD EPYC), summing to 20 s.", "Our DFT code, HSE06 single point (4 atoms, 196 k-points): 13 s on 16 vCPUs (AMD EPYC).", "Our DFT code, r²SCAN DFPT Γ-point phonons, permittivity and Born charges with their ground state (4 atoms, 245 k-points, 700-point k-mesh for the density and further k-points of its own for the field's response): 83 s on 4 vCPUs (AMD EPYC).", "pydefect, finite-size charge corrections, 9 runs: 2 to 3 s each on 4 vCPUs, summing to 23 s.", "Its runs, timed or not, include those on the perfect crystal, and the semilocal search for the defect's structures."]}}